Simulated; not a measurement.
{"material": "amorphous Ga₀.₈Sr₀.₂O₁.₄ on 4H-SiC", "family": "amorphous insulators on GaN and silicon carbide", "design": {"channel": "4H-SiC", "host": "Ga", "guest": "Sr", "share": 0.2, "nitrogen": 0}, "what": "band alignment of amorphous Ga₀.₈Sr₀.₂O₁.₄ on 4H-SiC(0001)", "method": "The line-up is the mean of 10 stacks in r²SCAN, and the insulator's edges are the median of 6 vibrating cells in dielectric-dependent PBE0. All were quenched with the learned potential PET-MAD. The channel's edges are HSE06's, with spin–orbit coupling. The code is our DFT code, but for the channel's lattice and spin–orbit shift and the permittivity, which are VASP's. The interfaces are abrupt, with no interlayer. A stack has a gap if r²SCAN gives it over 0.3 eV at its one k-point. The others are averaged in, and the barriers are unsound if they are the majority. The optical permittivity is from r²SCAN in VASP.", "check_against_measurements": {"summary": "Barriers for holes were compared with 18 photoemission values from three groups, mostly of simple oxides on GaN. A change of insulator within one group's values was 0.63 eV off, against 1.03 eV for predicting no change, but among the metal oxides alone it was hardly better than predicting no change. Barriers for electrons failed the same check (1.6 eV off, no better than no change), and oxynitrides, the interface's own dipole and the other properties are unchecked.", "properties": {"barrier for holes": {"bar": "missed, with an error in a change of 0.63 eV, where 0.5 was allowed and predicting no change gives 1.03", "least_change_taken_as_resolved": "0.65 eV"}}, "failed": {"barrier for electrons": "an error in a change of 1.63 eV, against a bar of 0.50 and 1.60 for predicting no change"}}, "known_limit": "Against 12 measured cases on GaN and SiC, ten of this method's conduction edges were within about 0.8 eV, as often high as low. MgO's was about 3 eV too low, and that of an oxide of Al and Ti 1.5 eV too high. So a change in the barrier for electrons between insulators was no better than predicting none.", "caveats": ["By our own rule, a cell is partly crystallised if its cations' strongest Bragg peak is over half a perfect crystal's. Glassy ones have 0.15 to 0.4 of it, and some lie between.", "The hybrid's gaps of these glasses can miss those of real films by about 2 eV either way. Silica's is 9.9 eV against a measured 8.9 (Afanas'ev and Stesmans, 2000), and MgO's barriers on GaN are 2.3 eV for holes and 0.1 for electrons, against a measured 1.2 and 2.8 (Supardan and colleagues, 2019)."], "percent_of_stacks_with_a_gap": 100.0, "channel_gap_ev": 3.137, "values": {"electron_barrier_ev": -0.942, "hole_barrier_ev": 2.962, "insulator_gap_ev": 5.156, "density_g_cm3": 4.686, "optical_permittivity": 3.175}, "standard_errors_of_sampling": {"electron_barrier_ev": 0.13, "hole_barrier_ev": 0.137, "insulator_gap_ev": 0.066, "density_g_cm3": 0.031, "optical_permittivity": 0.017}, "partly_crystallised_but_counted_with_the_rest": {"stacks": "0 of 10", "cells_of_the_glass": "0 of 6"}, "definitions": "The barrier for holes is the channel's valence edge less the insulator's, and that for electrons is the insulator's conduction edge less the channel's. By our own rule, the glass's valence edge passes over one filled level for every 20 anions, which in oxides usually puts it 0.2 to 0.7 eV under the highest, and with nitrogen can put it further. Its conduction edge passes over up to as many empty levels that are spread over fewer than ten atoms.", "run_times": ["r²SCAN and HSE06 on the channel's crystal in our DFT code (8 atoms): 8 s on 16 vCPUs (Intel Xeon).", "melt, quench and vibrations of the glass with PET-MAD, 6 runs (120 atoms): 3,420 to 3,560 s each on 4 vCPUs (AMD EPYC).", "r²SCAN relaxation of the glass in our DFT code, 6 runs (120 atoms): 211 to 1,237 s each on 16 vCPUs (AMD EPYC).", "levels of the glass in our DFT code, once with HSE06 and twice with dielectric-dependent PBE0, 6 runs (120 atoms): 498 to 1,607 s each on 16 vCPUs (AMD EPYC, Intel Xeon).", "melt and quench of the insulator on the channel with PET-MAD, 10 runs (288 atoms): 855 to 1,769 s each on 16 vCPUs (AMD EPYC, Intel Xeon).", "r²SCAN relaxation of the stack in our DFT code, 10 runs (384 atoms): 223 to 893 s each on 16 vCPUs (AMD EPYC, Intel Xeon)."]}